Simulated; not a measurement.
{"material": "amorphous Ge₁₁In₁₁Te₇₈", "family": "selector and phase-change alloys", "design": {"base": "Te", "second": "In", "second_percent": 11, "third": "Ge", "third_percent": 11, "fourth": null, "fourth_percent": 0}, "nominal_atomic_percent": {"Ge": 11.0, "In": 11.0, "Te": 78.0}, "method": "One cell of this glass, which learned potentials quenched from the melt and DFT then relaxed. One cell's values scatter about the glass's. The melts were cooled under a load, which was chosen to bring six trial glasses near their measured densities. So fast a quench leaves more disorder than a real glass has, and the composition may really crystallise or unmix. VASP then calculated the cells in r²SCAN+rVV10 at one k-point, without spin. A cell counts as relaxed if no force is over 0.15 eV/Å. A learned potential proposes how the ions follow a strain or a field, and directions in which it slides are pinned. That can leave one cell's modulus a fifth too high. The moduli are Voigt's averages, an upper bound. Neighbours are counted within 0.4 Å of the sum of their covalent radii but not across four-membered rings, and their means are over the atoms. The mean bond length averages each kind of bond's median. The formation energy is from the elements' crystals and molecules, whose runs had their own cutoff and k-meshes, with no correction. The electrons' responses are plain r²SCAN's. The spectrum is of independent electrons on a finer mesh, with the empty bands raised by HSE06's shift. Tauc's line is fitted where α is 100,000 to 400,000 per cm. The index is at 1550 nm, from that spectrum alone. The index leaves out the defects' absorption, below the Tauc gap or under 0.25 eV in r²SCAN. A nearly gapless cell's index can be a fifth from the others'.", "check_against_measurements": {"summary": "Against measurements on chalcogenide films and glasses, this method's mean error, and its root-mean-square error in a change, were: density 3% low and 4% (32 cases, and 1 with no value); Young's modulus 14% low and 20% (32 cases); index 7% high and 11% (18 cases); dielectric constant κ 4% high and 24% (8 cases, and 2 with no value); Tauc gap 22% low and 29% (27 cases). Over amorphous materials of all sorts, they were 1% high and 2% for 50 bond lengths, and 1% high and 13% for 53 coordination numbers. Between like materials the Tauc gap did no better than predicting no change. There were too few cases to judge dielectric constant κ. No formation energy or thermal conductivity was compared.", "properties": {"density": {"bar": "met", "least_change_taken_as_resolved": "10%"}, "Young's modulus": {"bar": "missed, with an error in a change of 20%, against a bar of 13% and 44% for predicting no change", "least_change_taken_as_resolved": "22%"}, "refractive index": {"bar": "missed, with an error in a change of 11%, against a bar of 3.5% and 22% for predicting no change", "least_change_taken_as_resolved": "13%"}, "mean bond length": {"bar": "missed, with an error in a change of 2.7% among films, against a bar of 2% and 22% for predicting no change", "least_change_taken_as_resolved": "4%"}, "mean coordination number": {"bar": "missed, with an error in a change of 13% (15% among films), against a bar of 10% and 69% for predicting no change", "least_change_taken_as_resolved": "17%"}}, "failed": {"Tauc gap, between like materials": "an error in a change of 29%, against a bar of 9% and 24% for predicting no change"}}, "atoms_in_the_cell": {"Ge": 11, "In": 10, "Te": 76}, "density_g_per_cm3": 5.691, "youngs_modulus_gpa": 20.668, "mean_coordination": 2.763, "mean_bond_length_angstrom": 2.799, "formation_energy_ev_per_atom": -0.014, "static_dielectric_constant": 28.702, "refractive_index": 4.444, "tauc_gap_ev": 0.729, "bulk_modulus_gpa": 15.4, "shear_modulus_gpa": 8.097, "electronic_dielectric_constant": 16.558, "hse06_gap_between_levels_at_gamma_ev": 0.89, "failures": [], "structure_from_the_learned_potential": {"cubic_cell_side_angstrom": 14.893, "positions_angstrom": {"Ge": [[0.377, 7.183, 8.052], [1.331, 13.718, 11.712], [14.614, 12.692, 4.439], [3.138, 9.718, 6.866], [12.078, 1.014, 11.689], [5.676, 2.201, 8.85], [10.929, 12.333, 9.982], [14.829, 10.575, 10.71], [1.024, 5.359, 4.765], [9.312, 4.422, 7.553], [6.6, 0.829, 1.521]], "In": [[14.496, 6.697, 1.61], [6.629, 6.487, 10.689], [2.858, 12.373, 0.581], [0.321, 6.446, 12.597], [12.879, 3.183, 0.065], [13.518, 2.234, 8.061], [7.449, 3.641, 4.011], [3.685, 6.896, 14.806], [8.439, 2.724, 11.742], [6.359, 9.767, 13.284]], "Te": [[4.056, 1.626, 1.645], [6.772, 12.634, 7.576], [9.603, 13.315, 14.89], [12.345, 4.289, 6.419], [6.54, 4.465, 12.844], [12.878, 6.37, 8.566], [1.743, 5.093, 7.279], [9.385, 7.29, 10.521], [13.33, 12.381, 14.555], [10.89, 8.539, 3.535], [5.643, 11.179, 0.744], [10.244, 4.276, 10.168], [4.87, 3.01, 4.956], [4.549, 7.878, 12.3], [0.274, 14.712, 2.729], [1.526, 10.652, 2.451], [6.527, 4.65, 8.359], [9.139, 1.813, 5.448], [2.793, 6.984, 3.698], [13.294, 9.951, 12.899], [1.455, 14.712, 14.323], [7.145, 11.529, 11.261], [6.542, 10.868, 5.441], [3.659, 14.088, 2.95], [13.268, 14.148, 8.046], [8.225, 7.981, 2.758], [9.738, 10.649, 0.92], [13.752, 6.738, 4.294], [6.095, 8.903, 8.961], [12.837, 13.423, 11.646], [6.972, 13.961, 3.379], [12.538, 5.607, 13.039], [7.492, 6.328, 4.845], [9.34, 13.409, 6.647], [6.828, 14.254, 14.232], [9.595, 10.657, 7.275], [0.559, 4.068, 1.027], [4.263, 5.237, 2.149], [12.369, 9.976, 9.704], [1.948, 14.128, 6.093], [4.083, 0.668, 13.707], [3.894, 11.129, 4.742], [10.908, 1.521, 9.408], [1.296, 1.977, 6.639], [11.234, 4.564, 2.144], [4.098, 13.564, 11.419], [8.136, 2.891, 1.387], [5.115, 8.641, 1.775], [12.834, 0.301, 1.245], [14.402, 2.049, 12.276], [12.268, 10.174, 6.862], [2.288, 4.432, 13.135], [11.566, 2.513, 4.205], [13.662, 11.038, 2.243], [3.64, 11.23, 8.909], [2.647, 11.453, 12.616], [7.824, 5.928, 0.017], [14.138, 4.104, 10.21], [4.526, 7.563, 7.134], [3.382, 4.821, 10.557], [9.132, 7.141, 7.701], [7.033, 0.665, 10.454], [1.269, 8.111, 10.369], [9.689, 14.411, 2.681], [1.164, 8.227, 14.675], [3.214, 2.195, 9.794], [1.192, 12.703, 8.402], [8.728, 8.242, 13.671], [9.733, 11.232, 12.186], [12.382, 14.068, 5.454], [10.396, 1.705, 13.586], [0.704, 9.076, 6.232], [5.813, 0.95, 6.545], [0.767, 2.906, 3.874], [11.92, 7.115, 0.448], [10.419, 11.389, 3.519]]}}, "structure_relaxed_by_dft": {"cubic_cell_side_angstrom": 15.034, "positions_angstrom": {"Ge": [[0.371, 7.296, 8.024], [0.934, 13.144, 12.735], [13.381, 12.667, 4.207], [3.23, 9.964, 6.884], [12.426, 1.102, 11.667], [5.917, 2.251, 8.874], [10.911, 12.552, 9.957], [14.88, 10.65, 10.778], [0.982, 5.443, 4.7], [9.378, 4.705, 7.32], [6.72, 0.664, 1.416]], "In": [[14.749, 6.893, 1.561], [6.679, 6.313, 10.926], [3.212, 12.384, 1.077], [0.436, 6.485, 12.657], [12.93, 3.442, 0.365], [13.82, 2.79, 7.97], [7.491, 3.617, 3.901], [3.845, 6.787, 14.844], [8.685, 2.776, 11.575], [6.462, 9.824, 13.58]], "Te": [[4.244, 1.511, 1.718], [6.814, 12.578, 7.701], [9.599, 13.316, 14.726], [12.427, 4.717, 6.425], [6.768, 4.275, 13.028], [12.985, 6.673, 8.628], [1.605, 5.075, 7.22], [9.202, 7.709, 10.911], [13.735, 12.015, 14.617], [11.166, 8.656, 3.218], [5.942, 11.074, 1.062], [10.429, 4.132, 9.837], [4.945, 3.038, 5.0], [4.713, 7.957, 12.389], [14.495, 14.613, 2.551], [1.657, 10.701, 2.803], [6.692, 4.712, 8.38], [9.252, 2.248, 5.734], [2.833, 6.971, 3.595], [13.312, 9.839, 12.896], [1.564, 14.62, 0.028], [7.074, 11.686, 11.556], [6.748, 10.882, 5.493], [3.912, 14.244, 3.298], [13.014, 13.874, 8.565], [8.347, 8.085, 2.858], [10.249, 10.748, 1.295], [13.946, 7.022, 4.244], [6.312, 8.641, 8.922], [12.701, 13.561, 11.822], [7.202, 14.267, 3.507], [12.803, 5.556, 13.223], [7.567, 6.286, 4.779], [9.285, 13.823, 6.818], [6.779, 14.15, 14.281], [9.687, 11.062, 7.29], [0.608, 4.147, 1.063], [4.39, 5.2, 2.159], [12.396, 10.165, 9.71], [1.075, 13.975, 6.096], [4.015, 0.495, 13.871], [4.114, 11.32, 4.754], [11.502, 1.436, 9.177], [1.103, 1.683, 6.686], [11.36, 4.811, 2.316], [3.584, 13.648, 11.652], [8.446, 2.631, 1.404], [5.328, 8.452, 1.851], [12.716, 0.59, 0.616], [14.878, 1.905, 11.973], [12.337, 10.291, 6.855], [2.482, 4.504, 13.199], [11.662, 2.7, 4.317], [14.041, 10.507, 1.919], [3.591, 11.581, 8.904], [2.98, 11.379, 13.164], [8.001, 5.816, 0.003], [14.397, 4.19, 10.385], [4.508, 7.7, 7.074], [3.534, 4.974, 10.636], [8.832, 7.724, 8.025], [7.304, 0.672, 10.391], [1.262, 8.215, 10.374], [9.841, 14.881, 2.567], [1.375, 8.275, 14.743], [3.412, 2.417, 9.672], [1.031, 12.784, 8.637], [8.852, 8.271, 13.926], [9.606, 11.297, 12.524], [12.187, 14.563, 5.976], [10.665, 1.95, 13.427], [0.825, 9.218, 6.21], [5.733, 0.946, 6.619], [0.612, 3.004, 3.757], [12.106, 7.179, 0.444], [10.658, 12.336, 3.567]]}}, "run_times": ["melt and quench on a learned NEP in LAMMPS, and an anneal on PET-MAD-S 1.6, 6 runs (97 to 103 atoms): 732 to 1,036 s each on 4 vCPUs (AMD EPYC, Intel Xeon).", "r²SCAN+rVV10 relaxation in VASP, 6 runs (97 to 103 atoms): 687 to 2,102 s each on 16 vCPUs (AMD EPYC, Intel Xeon).", "r²SCAN response to a field in VASP, 3 runs (97 to 102 atoms): 2,881 to 6,570 s each on 16 vCPUs (AMD EPYC).", "r²SCAN+rVV10 force constants in VASP, 2 runs (97 to 102 atoms): 888 to 900 s each on 16 vCPUs (AMD EPYC, Intel Xeon).", "r²SCAN+rVV10 elastic constants in VASP, 5 runs (97 to 103 atoms): 938 to 1,546 s each on 16 vCPUs (AMD EPYC, Intel Xeon).", "HSE06 levels in VASP, 4 runs (97 to 103 atoms): 178 to 271 s each on 16 vCPUs (AMD EPYC, Intel Xeon).", "r²SCAN optical spectrum in VASP, 4 runs (97 to 103 atoms): 504 to 1,218 s each on 16 vCPUs (AMD EPYC).", "r²SCAN response to a field in VASP, with no result: 154 s on 16 vCPUs (AMD EPYC).", "r²SCAN+rVV10 elastic constants in VASP, with no result: 998 s on 16 vCPUs (Intel Xeon)."]}